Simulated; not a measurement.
{"formula": "Mg3Pt2Ga", "space_group": "Ibam", "property": "Bader charges", "method": {"name": "r²SCAN, with Bader's analysis of the density", "program": "our DFT code", "known_error": "In our tests on over 100 crystals, our DFT code's and VASP's mean charges of an element differed by 0.01 e in the median, and by about 0.3 e at most, in perchlorates, where our DFT code's match a calculation with all the electrons."}, "notes": ["A Bader charge is not an oxidation state: in a salt it's usually smaller, and in an alloy it also counts how the atoms share the space.", "Our own script averages the atoms' charges, and gives any maximum of the density on a bond between two like atoms of a non-metal or metalloid to those atoms.", "Electrons between the atoms, as in an electride, count as an atom's unless the density has a maximum there.", "The values leave out spin–orbit coupling."], "values": {"mean_charges_e": {"Mg": 1.56, "Pt": -2.55, "Ga": 0.41}, "mean_basin_volumes_Å3": {"Mg": 6.5, "Pt": 36.8, "Ga": 14.4}}, "structure": {"cell": {"a": 5.527, "b": 14.067, "c": 5.523}, "sites": [["Mg", "4a", 0, 0, 0.25], ["Mg", "8j", 0.2108, 0.1849, 0], ["Pt", "8j", 0.2232, 0.3779, 0], ["Ga", "4b", 0.5, 0, 0.25]], "relaxed_in": "r²SCAN", "starting_structure": "a calculated one from the Alexandria database"}, "ground_state": {"method": "r²SCAN", "program": "our DFT code", "energy_above_hull_meV_per_atom": 103, "magnetic_order": "none"}, "notes_on_the_results": {"notes": ["The remaining notes are on the crystal's structure and ground state.", "Another structure of this formula, one built by analogy with a form of Mg₃Pt₂Al, in space group Fd-3m, lies 95 meV per atom below the crystal."]}, "run_times": {"this_property": ["Our DFT code, r²SCAN single point with Bader charges (12 atoms, 400 k-points): 70 s on 4 vCPUs (Intel Xeon)."]}}